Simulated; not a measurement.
{"formula": "La6Pt2Se3S", "space_group": "C2/m", "property": "band gap", "method": {"name": "HSE06, without phonons or spin–orbit coupling", "program": "dft", "known_error": "In our tests HSE06 closed several narrow gaps, of up to 0.3 eV, and an optical one of 0.75 eV. A zero can also be false where the real crystal has a lower symmetry."}, "notes": ["The calculation keeps the crystal's symmetry, so it could miss a gap that needs orbitals or charges to order, or atoms to pair."], "structure": {"cell": {"a": 19.1, "b": 4.178, "c": 8.671, "beta": 105.17}, "sites": [["La", "4i", 0.1662, 0, 0.6011], ["La", "4i", 0.1682, 0, 0.0717], ["La", "4i", 0.4986, 0, 0.2571], ["Pt", "4i", 0.3346, 0, 0.1665], ["Se", "2a", 0, 0, 0], ["Se", "4i", 0.3366, 0, 0.6622], ["S", "2c", 0, 0, 0.5]], "relaxed_in": "r²SCAN+rVV10", "starting_structure": "a calculated one from the Alexandria database"}, "values": {"band_gap_eV": 0.0, "band_gap_with_spin_orbit_eV": null}, "ground_state": {"method": "r²SCAN+rVV10", "program": "dft", "energy_above_hull_meV_per_atom": 48, "band_gap_eV": 0.0, "band_gap_with_spin_orbit_eV": 0.0, "magnetic_order": "none"}, "notes_on_the_results": {"notes": ["HSE06 with spin–orbit coupling wasn't run, since so plain a metal would have no gap with it either."]}, "run_times": {"this_property": ["HSE06 single point with band energies (12 atoms, 60 k-points, bands at 12 k-points): 46 s on 16 vCPUs (AMD EPYC).", "HSE06 single point (12 atoms, 60 k-points): 41 s on 16 vCPUs (AMD EPYC).", "Together these used 23 vCPU-minutes."]}}